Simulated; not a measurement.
{"formula": "C17H20O2", "space_group": "P-1", "property": "Bader charges", "method": {"name": "r²SCAN+rVV10, with Bader's analysis of the density", "program": "our DFT code", "known_error": "In our tests on over 100 crystals, our DFT code's and VASP's mean charges of an element differed by 0.01 e in the median, and by about 0.3 e at most, in perchlorates, where our DFT code's match a calculation with all the electrons."}, "notes": ["Sites are numbered by element in the order of the structure's list, and are given only where an element's atoms differ by 0.05 e or more.", "A Bader charge is not an oxidation state: in a salt it's usually smaller, and in an alloy it also counts how the atoms share the space.", "Our own script averages the atoms' charges, and gives any maximum of the density on a bond between two like atoms of a non-metal or metalloid to those atoms.", "The remaining notes are on the crystal's structure and ground state.", "In a crystal of molecules, the gap in r²SCAN+rVV10 was typically 35 to 45% narrower than by G₀W₀ in our tests."], "structure": {"cell": {"a": 6.603, "b": 9.083, "c": 11.12, "alpha": 92.97, "beta": 101.51, "gamma": 104.4}, "sites": [["C", "2i", 0.0277, 0.4473, 0.2244], ["C", "2i", 0.0388, 0.0702, 0.3288], ["C", "2i", 0.0494, 0.7153, 0.009], ["C", "2i", 0.0527, 0.1042, 0.6875], ["C", "2i", 0.0583, 0.5226, 0.3413], ["C", "2i", 0.0833, 0.1847, 0.8167], ["C", "2i", 0.1137, 0.8158, 0.13], ["C", "2i", 0.1548, 0.3472, 0.0553], ["C", "2i", 0.1999, 0.433, 0.1734], ["C", "2i", 0.2255, 0.6871, 0.959], ["C", "2i", 0.2402, 0.9783, 0.1104], ["C", "2i", 0.2662, 0.5885, 0.4072], ["C", "2i", 0.2791, 0.1262, 0.3877], ["C", "2i", 0.4085, 0.5012, 0.2417], ["C", "2i", 0.4251, 0.0394, 0.3429], ["C", "2i", 0.4413, 0.5788, 0.3571], ["C", "2i", 0.444, 0.0494, 0.2091], ["H", "2i", 0.0022, 0.1149, 0.2399], ["H", "2i", 0.0454, 0.8787, 0.6119], ["H", "2i", 0.0442, 0.8443, 0.3813], ["H", "2i", 0.0795, 0.4691, 0.6223], ["H", "2i", 0.1315, 0.052, 0.102], ["H", "2i", 0.1727, 0.3037, 0.8168], ["H", "2i", 0.1907, 0.1353, 0.8806], ["H", "2i", 0.2125, 0.1308, 0.667], ["H", "2i", 0.2242, 0.767, 0.1927], ["H", "2i", 0.2907, 0.3313, 0.0201], ["H", "2i", 0.2931, 0.6491, 0.498], ["H", "2i", 0.2886, 0.975, 0.022], ["H", "2i", 0.2982, 0.1187, 0.4872], ["H", "2i", 0.3354, 0.2478, 0.3764], ["H", "2i", 0.3753, 0.9192, 0.3597], ["H", "2i", 0.4138, 0.9165, 0.5982], ["H", "2i", 0.3977, 0.3685, 0.5902], ["H", "2i", 0.4339, 0.0073, 0.8069], ["H", "2i", 0.5032, 0.1694, 0.1945], ["H", "2i", 0.4583, 0.5094, 0.7982], ["O", "2i", 0.1772, 0.6113, 0.841], ["O", "2i", 0.413, 0.7244, 0.0111]], "relaxed_in": "r²SCAN+rVV10", "starting_structure": "a measured one from the Crystallography Open Database"}, "values": {"mean_charges_e": {"C": 0.12, "H": 0.02, "O": -1.19}, "charges_of_unlike_sites_e": {"C1": 0.47, "C2": 0.03, "C3": -0.01, "C4": 0.02, "C5": 0.0, "C6": 0.03, "C7": 0.05, "C8": -0.05, "C9": 0.02, "C10": 1.5, "C11": 0.02, "C12": -0.04, "C13": 0.02, "C14": -0.03, "C15": 0.03, "C16": -0.03, "C17": 0.03, "H1": -0.01, "H2": -0.02, "H3": -0.02, "H4": 0.06, "H5": 0.0, "H6": -0.01, "H7": 0.01, "H8": -0.01, "H9": 0.03, "H10": 0.14, "H11": 0.05, "H12": 0.0, "H13": -0.01, "H14": -0.01, "H15": -0.01, "H16": -0.02, "H17": 0.05, "H18": 0.0, "H19": 0.01, "H20": 0.09}, "mean_basin_volumes_Å3": {"C": 8.9, "H": 6.4, "O": 15.6}}, "ground_state": {"method": "r²SCAN+rVV10", "program": "our DFT code", "energy_above_hull_meV_per_atom": 130, "magnetic_order": "none"}, "notes_on_the_results": {"notes": ["The remaining notes are on the crystal's structure and ground state.", "Its volume ends 8% smaller than in the measured structure from which it began. The calculation leaves out thermal and zero-point expansion."]}, "run_times": {"this_property": ["Our DFT code, r²SCAN+rVV10 single point with Bader charges (78 atoms, 72 k-points): 35 s on 16 vCPUs (AMD EPYC)."]}}